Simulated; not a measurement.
{"stack_from_the_bottom_up": "Al3Sc(111) | 11 atomic planes of N-terminated TiN(111) | Al3Sc(111)", "subject": "The electrical resistance and the adhesion of a thin crystalline layer between two conductors, as at the floor of a via in a chip's wiring.", "series": ["Conductors on both sides of 11 atomic planes of N-terminated TiN(111) (what changes is the conductor, and with it the match of the lattices)", "Films of N-terminated TiN(111) between two crystals of Al3Sc(111) (what changes is the film's thickness)"], "method": {"structure": "Plane-wave PAW r²SCAN in our DFT code, at 0 K, with a smooth cutoff centred on 510 eV and no spin–orbit coupling. The slab has 84 atoms and 30 Å², with vacuum beyond it and a dipole correction. Its crystals share one plane lattice, at which each bulk was relaxed along the normal. Each lead's outer planes keep that bulk's spacing, and the upper ones move as one block. The rest was relaxed with 28 k-points in the plane and 0.2 eV of Gaussian smearing, without spin.", "search": "The learned potentials PET-MAD-XS and PET-MAD proposed forms, in 360 relaxations and short anneals. Those varied each crystal's translation and twin, and the number of each lead's atoms at its face (by whole formula units), which come from or go to its bulk. 2 of 2 independent searches ended within 0.01 J/m² of PET-MAD's lowest. r²SCAN relaxed 3 forms, and the lowest that kept both leads' crystals whole is given. The faces, their terminations and orientation, and the repeat were chosen, and not searched. The interfaces were kept sharp, so mixing and reaction weren't tried.", "resistance": "Landauer transmission at zero bias between two semi-infinite perfect crystals, from plane-wave PAW DFT in our DFT code, in r²SCAN, PBEsol and LAK (the meta-GGA of Lebeda, Aschebrock and Kümmel), all on one structure. The junction's potential comes from a slab of 116 atoms, with about 15 Å or more of each crystal, k-points that span 38 Å or more, a Gaussian smearing of 0.1 eV and no search for lower electronic states. Each crystal's potential comes from a bulk run of its own. The plane waves fade out smoothly around 510 eV in r²SCAN, 480 eV in PBEsol and 570 eV in LAK. The conductance per area, G, is averaged over the electrons' energies at 300 K, with the atoms at rest, and is summed over 2,623 inequivalent k-points in r²SCAN, which the program refined. With G₁ and G₂ the perfect crystals' ballistic conductances, the specific resistance is 1/G − (1/G₁ + 1/G₂)/2, a formula that takes the arriving electrons' directions to be randomised. 1 fΩ m² is 10⁻¹⁵ Ω m².", "adhesion": "The work of adhesion parts two materials. A bare lead is left with a perfect, pure face, for which any atoms come from or go to its bulk, and a film stays on its other side. The stack has the same layers from both ends, so only its upper side was parted. Each half keeps the stack's plane lattice, and was shaken and relaxed by r²SCAN, with no search for reconstructions. The energies are single points with 52 k-points and 0.15 eV of smearing, extrapolated to none, each with a search for lower electronic states, which tries other magnetic orders in r²SCAN only. PBEsol and RPBE use r²SCAN's structures, scaled evenly to their own mean volume of the two leads."}, "checks_and_errors": {"resistance": "This method missed its lab check. On sharp joins of 27 pairs of elemental metals, the main method differed from the resistances measured in cold, mostly sputtered multilayers by a factor of 1.8 on average, with 16 too high, and several off by over threefold. A magnet counted by a quarter of the sum of its two spins' resistances. Without the 4 pairs that mix most in those samples the mean factor was 1.6. Where two pairs' measurements differ by over 75%, it ordered them rightly 83% of the time. Through a layer of h-BN it was many orders of magnitude under the one measurement, whose transferred sheet may not have been in clean contact. We found no usable measurement for a conducting liner, a residue or a compound's join. As a second code, SIESTA with TBtrans repeated 88 of our smaller junctions in PBEsol, on the same structures and by the same formula. Of those, 53 had a liner or residue, and 81 were drawn at random. It gave no result on 2 more. It hadn't finished 2 more. Our DFT code's whole resistance differed from SIESTA's by a median 1.9%, and by at most 17%.", "adhesion": "Works of adhesion missed our lab check, on 12 similar pairs, nearly all with Cu. Clean cells at 0 K differed from the measurements, most of which were made hot, by 99% of their size on average (10 too high).", "our_tests_of_these_stacks": "In 12 stacks, longer leads with refined k-points moved the resistance by under 4%, but by 9% through graphene. In eight, denser k-points moved the work by under 1%. Relaxing 4 Å more of each lead moved the work by up to 3%, and the resistance by up to 4% in six joins and by 5, 9 and 21% through three crystalline films. In 11 such stacks drawn at random, a search of twice the effort from another seed found a form over 0.01 J/m² lower once, by 0.08 J/m². The match matters more: Mo(001) | TiN(001) | Mo(001) had about three times the resistance and twice the adhesion with Mo[100] along TiN[110], atom for atom, as with their cube axes aligned, at 8:9 cells. ", "limits": "The film has no vacancies or grain boundaries, and its atoms are at rest, so it lacks a real film's own resistivity, and its resistance needn't rise with its thickness. A real liner is often amorphous, off its formula or oxidised. A small repeat has no widely spaced misfit dislocations, and fixes the crystals' orientation and strain."}, "layers_in_r²SCAN": {"lower Al3Sc": {"crystal": "L12", "surface_cells": 1, "principal_strains_in_the_plane_percent": [1.2, 1.2], "strain_along_the_normal_percent": -0.5}, "TiN": {"crystal": "rock salt", "surface_cells": 4, "principal_strains_in_the_plane_percent": [-2.3, -2.3], "height_from_its_lowest_atom_to_its_highest_A": 12.74, "mean_and_largest_distance_of_an_atom_from_its_crystal's_site_A": [0.03, 0.17], "least_angle_between_its_closest_rows_of_metal_atoms_and_those_of_the_crystal_below_deg": 0}, "upper Al3Sc": {"crystal": "L12", "surface_cells": 1, "principal_strains_in_the_plane_percent": [1.2, 1.2], "strain_along_the_normal_percent": -0.5, "least_angle_between_its_closest_rows_of_metal_atoms_and_those_of_the_crystal_below_deg": 0, "orientation": "the lower lead's"}, "atoms_added_to_the_lower_and_the_upper_lead's_perfect_face": [0, 0]}, "resistance": {"by_method": {"r²SCAN": {"specific_resistance_fOhm_m2": 4.79, "conductance_per_fOhm_m2": 0.1506, "perfect_crystal's_ballistic_conductance_per_fOhm_m2": 0.539, "percent_of_channels_reflected": 72.1, "program's_estimate_of_the_k_sum's_error_in_the_conductance_percent": 1.0}, "PBEsol": {"specific_resistance_fOhm_m2": 4.41, "conductance_per_fOhm_m2": 0.16, "perfect_crystal's_ballistic_conductance_per_fOhm_m2": 0.544, "percent_of_channels_reflected": 70.6, "program's_estimate_of_the_k_sum's_error_in_the_conductance_percent": 1.0}, "LAK": {"specific_resistance_fOhm_m2": 5.01, "conductance_per_fOhm_m2": 0.1457, "perfect_crystal's_ballistic_conductance_per_fOhm_m2": 0.539, "percent_of_channels_reflected": 73.0, "program's_estimate_of_the_k_sum's_error_in_the_conductance_percent": 0.9}}, "range_across_methods_as_percent_of_their_mean": 12.6, "what_it_adds_to_a_via_of_10_by_10_nm_in_r²SCAN_ohm": 47.9}, "adhesion": {"TiN | upper Al3Sc": {"work_of_adhesion_J_m2": {"r²SCAN": 4.55, "PBEsol": 5.13, "RPBE": 3.64}, "work_functions_of_the_parted_faces_in_r²SCAN_eV": {"lower half": 7.16, "upper half": 4.31}}}, "with_copper_for_comparison": {"Cu(111) | 11 atomic planes of N-terminated TiN(111) | Cu(111)": {"specific_resistance_fOhm_m2": {"r²SCAN": 2.75, "PBEsol": 2.39, "LAK": 2.96}, "work_of_adhesion_J_m2": {"r²SCAN": 1.85, "PBEsol": 2.18, "RPBE": 0.94}}}, "bonds_and_charges_in_r²SCAN": {"lower Al3Sc | TiN": {"spacing_of_the_two_first_layers_A": 1.14, "their_ranges_of_heights_A": [0.18, 0.14], "pairs_of_the_two_materials": {"Al-N": {"shortest_A": 1.99, "within_2.3_A": {"per_nm2": 30.4, "mean_A": 2.0}}, "Al-Ti": {"shortest_A": 2.95, "within_3.19_A": {"per_nm2": 30.4, "mean_A": 2.97}}, "Sc-N": {"shortest_A": 2.16, "within_2.59_A": {"per_nm2": 10.1, "mean_A": 2.16}}, "Sc-Ti": {"shortest_A": 3.1, "within_3.48_A": {"per_nm2": 10.1, "mean_A": 3.1}}}, "atoms_at_the_interface": {"lower Al3Sc": {"Al": {"atoms": 3}, "Sc": {"atoms": 1}}, "TiN": {"N": {"atoms": 4}}}}, "TiN | upper Al3Sc": {"spacing_of_the_two_first_layers_A": 1.14, "their_ranges_of_heights_A": [0.14, 0.18], "pairs_of_the_two_materials": {"N-Al": {"shortest_A": 1.99, "within_2.3_A": {"per_nm2": 30.4, "mean_A": 2.0}}, "N-Sc": {"shortest_A": 2.16, "within_2.59_A": {"per_nm2": 10.1, "mean_A": 2.16}}, "Ti-Al": {"shortest_A": 2.95, "within_3.19_A": {"per_nm2": 30.4, "mean_A": 2.97}}, "Ti-Sc": {"shortest_A": 3.1, "within_3.48_A": {"per_nm2": 10.1, "mean_A": 3.1}}}, "atoms_at_the_interface": {"TiN": {"N": {"atoms": 4}}, "upper Al3Sc": {"Sc": {"atoms": 1}, "Al": {"atoms": 3}}}}, "the leads' deeper relaxed planes": {"lower Al3Sc": {"Al": {"atoms": 6}, "Sc": {"atoms": 2}}, "upper Al3Sc": {"Sc": {"atoms": 2}, "Al": {"atoms": 6}}}}, "structure": {"about": "The relaxed slab. Its first 8 atoms and its next 8 are perfect crystal, which the lower and the upper lead continue.", "cell_A": [[5.848, 0.0, 0.0], [-2.924, 5.0645, 0.0], [0.0, 0.0, 48.0]], "atoms_A": [["Al", 1.462, 4.22, 8.849], ["Al", 0.0, 1.688, 8.849], ["Al", -1.462, 4.22, 8.849], ["Sc", 2.924, 1.688, 8.849], ["Al", 1.462, 0.844, 6.5], ["Al", 2.924, 3.376, 6.5], ["Al", 4.386, 0.844, 6.5], ["Sc", 0.0, 3.376, 6.5], ["Sc", 0.002, 1.695, 37.923], ["Al", 1.464, 4.227, 37.923], ["Al", 2.926, 1.695, 37.923], ["Al", -1.46, 4.227, 37.923], ["Sc", 2.926, 0.006, 40.272], ["Al", -1.46, 2.539, 40.272], ["Al", 0.002, 0.006, 40.272], ["Al", 1.464, 2.539, 40.272], ["Al", 1.413, 4.197, 16.027], ["Al", -0.001, 1.745, 16.026], ["Al", -1.417, 4.198, 16.026], ["Sc", 2.922, 1.693, 15.851], ["Al", 1.448, 0.839, 13.577], ["Al", 2.923, 3.395, 13.577], ["Al", 4.399, 0.838, 13.578], ["Sc", -0.002, 3.379, 13.587], ["Al", -1.464, 2.533, 11.208], ["Al", 2.922, 0.002, 11.209], ["Al", 1.461, 2.533, 11.209], ["Sc", -0.001, 0.002, 11.238], ["N", -0.003, 0.003, 17.017], ["N", -0.002, 5.031, 17.158], ["N", 1.428, 2.554, 17.158], ["N", -1.431, 2.554, 17.158], ["Ti", 4.374, 0.854, 18.456], ["Ti", 1.471, 0.853, 18.457], ["Ti", -0.001, 3.38, 18.487], ["Ti", 2.923, 3.368, 18.456], ["N", 1.467, 4.228, 19.668], ["N", -1.469, 4.228, 19.668], ["N", -0.001, 1.685, 19.669], ["N", 2.923, 1.692, 19.656], ["Ti", 2.923, 0.008, 20.893], ["Ti", -0.001, 0.005, 20.884], ["Ti", -1.466, 2.535, 20.892], ["Ti", 1.464, 2.534, 20.893], ["N", 0.0, 3.38, 22.144], ["N", 2.924, 3.38, 22.145], ["N", 4.386, 0.847, 22.145], ["N", 1.462, 0.847, 22.145], ["Ti", -1.463, 4.224, 23.386], ["Ti", 1.464, 4.223, 23.387], ["Ti", 2.925, 1.692, 23.388], ["Ti", 0.001, 1.69, 23.384], ["N", -1.46, 2.536, 24.627], ["N", 1.464, 2.535, 24.628], ["N", 2.926, 0.002, 24.628], ["N", 0.002, 0.003, 24.628], ["Ti", 2.927, 3.378, 25.888], ["Ti", 0.003, 3.375, 25.88], ["Ti", 1.462, 0.848, 25.88], ["Ti", 4.392, 0.848, 25.88], ["N", 2.927, 1.698, 27.104], ["N", 0.003, 1.691, 27.116], ["N", -1.465, 4.219, 27.104], ["N", 1.47, 4.219, 27.104], ["Ti", 1.455, 2.529, 28.316], ["Ti", -1.449, 2.529, 28.317], ["Ti", 0.003, 0.015, 28.316], ["Ti", 2.927, 0.003, 28.285], ["N", 1.498, 0.828, 29.614], ["N", 4.357, 0.828, 29.614], ["N", 2.928, 3.379, 29.756], ["N", 0.004, 3.416, 29.615], ["Sc", 0.004, 1.69, 30.921], ["Al", 1.419, 4.249, 30.746], ["Al", 2.927, 1.637, 30.746], ["Al", -1.411, 4.25, 30.746], ["Sc", 2.927, 0.004, 33.186], ["Al", -1.473, 2.544, 33.194], ["Al", -2.921, 5.052, 33.196], ["Al", 1.478, 2.544, 33.195], ["Sc", 2.926, 3.381, 35.534], ["Al", 1.465, 0.85, 35.563], ["Al", 0.003, 3.381, 35.564], ["Al", 4.389, 0.85, 35.564]]}, "run_times": ["r²SCAN relaxation of a bulk crystal, in our DFT code (4 atoms): 11 s on 16 vCPUs (AMD EPYC).", "r²SCAN relaxation of a bulk crystal, in our DFT code (2 atoms): 5 s on 8 vCPUs (AMD EPYC).", "r²SCAN relaxation of the bulk crystals on their common plane lattice, in our DFT code (4 atoms): 49 s on 16 vCPUs (AMD EPYC).", "search for the stack's forms with the learned potentials PET-MAD-XS and PET-MAD, 2 runs (84 atoms): 383 to 414 s each on 16 vCPUs (AMD EPYC).", "r²SCAN relaxation of the stack, in our DFT code, 3 runs (84 atoms): 468 to 533 s each on 16 vCPUs (Intel Xeon).", "r²SCAN single point, in our DFT code, 3 runs (20 to 84 atoms): 369 to 1,276 s each on 16 vCPUs (AMD EPYC, Intel Xeon).", "r²SCAN relaxation of one of the parted halves, in our DFT code, 2 runs (20 to 64 atoms): 25 to 178 s each on 16 vCPUs (AMD EPYC).", "PBEsol relaxation of a bulk crystal, in our DFT code (4 atoms): 15 s on 16 vCPUs (AMD EPYC).", "PBEsol single point, in our DFT code, 3 runs (20 to 84 atoms): 67 to 857 s each on 16 vCPUs (AMD EPYC, Intel Xeon).", "RPBE relaxation of a bulk crystal, in our DFT code (4 atoms): 18 s on 16 vCPUs (AMD EPYC).", "RPBE single point, in our DFT code, 3 runs (20 to 84 atoms): 72 to 909 s each on 16 vCPUs (AMD EPYC, Intel Xeon).", "r²SCAN transmission in our DFT code, 2 runs (116 atoms): 37 to 207 s each on one H100.", "PBEsol transmission in our DFT code, 2 runs (116 atoms): 39 to 207 s each on one H100.", "LAK transmission in our DFT code, 2 runs (116 atoms): 43 to 249 s each on one H100."]}